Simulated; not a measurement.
{"film": "amorphous In–Ga–Zn oxide (In:Ga:Zn = 4:2:3)", "defect": "one added H", "series": "Added H atoms in amorphous In–Ga–Zn oxide (In:Ga:Zn = 4:2:3), from site to site", "method": "Plane-wave PAW DFT in our DFT code, at the one k-point (¼, ¼, ¼) and at the film's own fixed lattice. r²SCAN found the structures, with the middle of a smooth cutoff at 330 eV in the searches and then at 540 eV. HSE06, DD-PBE0 and HISS are single points at those structures, at 510 eV. DD-PBE0 has 1/ε∞ = 0.267 of exact exchange, by the film's calculated ε∞, and HISS is a double range-separated hybrid. An even number of electrons was relaxed without spin, and then tested for a lower magnetic state in r²SCAN, but in the hybrids only at saddles with a narrow gap. \"HSE06, relaxed\" is no single point, but has each structure converged again in HSE06. At each charge DFT relaxed starting structures about the site, and for a full shell that stayed there a learned potential proposed more. The lowest form at the site was taken, which needn't be the lowest in the cell. Where hops were searched, it then settled, step by step, into any lower minimum that it reaches with its electrons kept, either over less than 0.2 eV or, if that minimum is no hop away, by a way no higher than its lowest hop. Values are for the settled form unless they say otherwise. H was searched throughout one sphere, of radius 3.5 Å about an O, so its forms lie at different places. At +1 it's a hydroxyl. At −1 it was searched as H⁻ on metal, and separately as a hydroxyl beside two electrons that metals trap within 4.2 Å of the H, and a level takes the lower of those in each method unless it says otherwise. That second search mostly began by drawing two metals together as the O between them made way. It had no learned potential, hops or settling, so how fast its form arises is unknown, and charge 0 wasn't started from it. A hop moves an O or H by over 1.5 Å to another site, or changes what an H is bonded to. It keeps any trapped electrons at every minimum and saddle on its way, and in r²SCAN has a barrier back of at least 0.15 eV. Its barrier is r²SCAN's highest saddle over the start, with no zero-point energy or correction for images. Where it has several, those within 0.1 eV of that one were tested too, and some lower ones, as where its prefactor is large. Its rate adds the waiting time over any of them that lengthens the wait by a quarter or more in some method. An untested one may still be the slowest. A rate is along that one way, and counts no time in any minimum but the start. A hop's end may fall further. A single hop may be undone, so these aren't the activation energies of diffusion. Climbing-image nudged elastic bands (NEBs) ran towards the likeliest neighbouring minima. A saddle was sought at each hump, and any that converged was relaxed down both sides, until saddles, or NEBs with no hump, joined the two ends, or a few rounds had run. The lowest hops found are given, with each sort of end in turn. Rates are from harmonic transition-state theory with quantum modes and no thermal expansion, times Skodje and Truhlar's tunnelling factor for a parabolic barrier. A prefactor is one saddle's rate divided by exp(−barrier/kT), so it includes the zero-point energy, which the barrier leaves out. Every method's rate has r²SCAN's prefactor, in which any other mode within 15 cm⁻¹ of zero counts as 15. The modes are the whole cell's, at the lower cutoff. Structures and charges are r²SCAN's. In, Ga and Zn count as bonded to O within 2.65, 2.35 and 2.5 Å, and to H within 2.45, 2.2 and 2.25. A bond to O is broken or made if it passes that by 0.15 Å on both sides. Coordinates are in Å from the O, the vacant site, the H or the middle of two H.", "film's_making": "The film is modelled by 6 cubic, periodic and stoichiometric cells of 168 atoms, with no surface and no hydrogen of their own. A learned potential cooled each from a melt, at 10 K/ps from 1,900 to 700 K, at no pressure. 2 more of this film's cells were dropped for beginning to crystallise. r²SCAN relaxed the cells to zero pressure, though a cube keeps a shear stress of about 1 GPa, and aged them: it put a vacancy (neutral, and +2) or a proton at each O, or a hydride beside each metal atom, relaxed, undid that and relaxed again, and kept any form that was over 0.04 eV lower with no O–O or metal–metal bond. A wider search can still find lower ones. A sputtered or ALD film isn't made so, and its structure may differ.", "known_errors": "At 34 sites r²SCAN's search was repeated with twice the effort and another seed. Of their 50 lowest barriers, 37 stayed within 0.05 eV. The rest moved by a median of 24%, and three several-fold, mostly as the defect began in another form. At the full cutoff and with opposite finite differences, 12 hops' r²SCAN prefactors moved by 0.08 of a decade (root mean square; 20%), but the harmonic approximation itself wasn't tested. Converged again in cells eight times as large, in r²SCAN at the lower cutoff, 61 barriers moved by 0.10 eV (root mean square; 12% of their mean), and most where the defect rearranges the film widely. Nine more had saddles whose filled level lay over r²SCAN's conduction edge or within 0.3 eV of it, and at least four of those ionised. Even with their electrons kept at the defect, the nine fell by 25% on average (17% in HSE06 at those structures), and two by over 75%. At the same structures, 31 r²SCAN barriers differed in VASP by 0.05 eV (root mean square; 6%). Against the RPA at the same structures, 36 barriers of defects with H were on average 12% lower in r²SCAN, and 7 to 8% in HSE06 and DD-PBE0, while HISS's scattered by 12%. For 24 of bare vacancies, the root mean square difference was 5% in HSE06 and DD-PBE0, 10% in r²SCAN and 14% in HISS. ", "lab_check": "We found no measurement of single hops in a film, or of H⁻'s, so only H⁺'s long-range diffusion was tested. For H⁺ in crystalline In₂O₃, HSE06's diffusivity at 450 °C was 6 times the measured one, within our bar of 30 times, but its activation energy was 44% (0.21 eV) too high, which misses our bar of 25%. In amorphous InGaZnO₄, HSE06's diffusivity (a geometric mean of eight cells) was off from four measured ones by a factor of 12 (from the logarithms' root mean square), within the bar of 30, being about 12 times too low at 100 °C and 19 times too high at 400. Its activation energy was 54% (0.44 eV) over the slope through those four, which misses the bar of 25%, and the other methods' were 46 to 68% over. The search was widened after the first comparison, in which HSE06 had a factor of 14 and 61%. The four are from one study, by way of a later paper's figure, of films rich in H whose ratio we took to be 1:1:1, and don't lie on one line: deuterium's slope up to 200 °C is 0.89 eV, and H's from 300 °C is 1.29. In crystalline ZnO, where we set no bar as measured slopes disagree, HSE06's diffusivity at 300 °C was about 85 times two measured ones, which traps may lower. Models of films' anneals and transistors' drift that were built on like calculations have missed their tests against measurements.", "cell": {"atoms": "In32 Ga16 Zn24 O96", "side_Å": 12.91, "film's_density_g/cm³": 6.04}, "site": "cell 5, site 95, an O that was chosen at random, apart from its cell's others", "charges": [{"charge": "+1", "start": {"hydrogen_is": "a hydroxyl", "hydrogen": [{"nearest_O_Å": 1.008, "next_O_Å": 1.6, "between_those_O_Å": 2.6, "nearest_O's_metals": "Ga at 2.11 Å (6 O), In at 2.18 Å (6 O), In at 2.51 Å (6 O)", "Bader_charge_e": 0.62}]}, "search": "37 relaxations at neighbouring places, 54 NEBs and 64 saddles", "hops": [{"hop": "the proton moves to another O", "saddles_on_the_way": 1, "at_the_highest": "H turns on its O", "H_moves_Å": [2.99], "film's_change": {"furthest_move": "Zn by 0.43 Å", "bonds_broken": "1 Ga–O"}, "saddle": {"its_unstable_mode_moves_most": "H", "hydrogen": [{"nearest_O_Å": 0.965, "next_O_Å": 2.26, "between_those_O_Å": 2.98, "nearest_O's_metals": "Ga at 1.89 Å (4 O), In at 2.14 Å (5 O)", "Bader_charge_e": 0.53}], "atoms_within_3.5_Å_of_the_moving_H_xyz": "H 0.00 0.00 0.00; O -0.08 -0.34 0.90; Zn -1.14 0.24 -1.49; Ga 1.78 -0.30 1.26; O 0.21 -1.08 -1.98; O -0.71 2.01 -0.81; O 2.25 1.22 0.34; In -1.28 -2.11 0.88; O -2.43 -0.89 -0.49; Zn 1.49 -2.20 -1.08; Zn 1.09 2.66 -0.59; O 2.28 -1.92 0.65; In -1.67 2.43 1.16; O 1.53 0.11 3.04; O -1.47 1.15 2.96", "imaginary_wavenumber_cm⁻¹": 422}, "end": {"hydrogen_is": "a hydroxyl", "hydrogen": [{"nearest_O_Å": 1.003, "next_O_Å": 1.59, "between_those_O_Å": 2.58, "nearest_O's_metals": "Ga at 1.88 Å (4 O), In at 2.12 Å (5 O), Zn at 2.34 Å (5 O)", "Bader_charge_e": 0.58}]}, "end_over_the_start_eV": {"r²SCAN": 1.08, "HSE06": 1.06, "DD-PBE0": 1.06, "HISS": 1.07, "HSE06, relaxed": 1.06}, "barrier_eV": {"r²SCAN": 1.28, "HSE06": 1.33, "DD-PBE0": 1.34, "HISS": 1.36, "HSE06, relaxed": 1.33}, "barrier's_range_across_methods": {"eV": 0.08, "percent_of_their_mean": 6}, "zero-point_change_eV": -0.01, "rates": {"100 °C": {"prefactor_THz": 10.0, "log10_of_the_rate_per_second": {"r²SCAN": -4.3, "HSE06": -5.0, "DD-PBE0": -5.0, "HISS": -5.3, "HSE06, relaxed": -4.9}, "range_in_decades": 1.0, "H's_rate_over_D's": 1.3}, "250 °C": {"prefactor_THz": 11.0, "log10_of_the_rate_per_second": {"r²SCAN": 0.7, "HSE06": 0.2, "DD-PBE0": 0.2, "HISS": 0.0, "HSE06, relaxed": 0.2}, "range_in_decades": 0.7, "H's_rate_over_D's": 1.2}, "400 °C": {"prefactor_THz": 12.0, "log10_of_the_rate_per_second": {"r²SCAN": 3.5, "HSE06": 3.1, "DD-PBE0": 3.1, "HISS": 2.9, "HSE06, relaxed": 3.1}, "range_in_decades": 0.6, "H's_rate_over_D's": 1.2}}}, {"hop": "the proton moves to another O", "saddles_on_the_way": 3, "H_moves_Å": [3.37], "film's_change": {"furthest_move": "Zn by 0.87 Å", "move_over_0.5_Å": "1 Zn", "bonds_broken": "1 Ga–O and 1 Zn–O", "bonds_made": "1 Zn–O"}, "saddle": {"its_unstable_mode_moves_most": "H", "hydrogen": [{"nearest_O_Å": 1.232, "next_O_Å": 1.26, "between_those_O_Å": 2.49, "nearest_O's_metals": "Ga at 1.89 Å (4 O), Zn at 2.00 Å (4 O), In at 2.32 Å (6 O)", "Bader_charge_e": 0.61}], "atoms_within_3.5_Å_of_the_moving_H_xyz": "H 0.00 0.00 0.00; O 1.13 -0.31 0.38; O -1.12 0.38 -0.43; Zn -0.03 1.95 -0.94; Ga 0.64 -1.92 1.25; O -1.07 -2.05 0.73; Zn -1.74 -1.49 -1.09; Zn 2.59 0.16 -0.91; O 1.02 2.53 0.68; In -2.45 0.82 1.26; O 1.69 1.72 -1.85; In 2.30 0.89 1.97; O -1.12 1.96 2.39; O 0.63 -1.45 3.04; O -0.56 -2.66 -2.11", "imaginary_wavenumber_cm⁻¹": 1020}, "end": {"hydrogen_is": "a hydroxyl", "hydrogen": [{"nearest_O_Å": 0.978, "next_O_Å": 2.13, "between_those_O_Å": 3.1, "nearest_O's_metals": "Ga at 1.93 Å (4 O), Zn at 2.05 Å (4 O), In at 2.39 Å (6 O)", "Bader_charge_e": 0.58}]}, "end_over_the_start_eV": {"r²SCAN": 0.94, "HSE06": 0.98, "DD-PBE0": 0.99, "HISS": 1.02, "HSE06, relaxed": 0.98}, "barrier_eV": {"r²SCAN": 1.29, "HSE06": 1.32, "DD-PBE0": 1.33, "HISS": 1.4, "HSE06, relaxed": 1.31}, "barrier's_range_across_methods": {"eV": 0.11, "percent_of_their_mean": 8}, "zero-point_change_eV": -0.13, "other_saddles_that_slow_it": [{"over_r²SCAN's_highest_eV": {"r²SCAN": -0.12, "HSE06": -0.15, "DD-PBE0": -0.15, "HISS": -0.19}, "imaginary_wavenumber_cm⁻¹": 639, "zero-point_change_eV": -0.11, "prefactor_THz": {"100 °C": 250.0, "250 °C": 110.0, "400 °C": 73.0}}, {"over_r²SCAN's_highest_eV": {"r²SCAN": -0.16, "HSE06": -0.21, "DD-PBE0": -0.22, "HISS": -0.28}, "imaginary_wavenumber_cm⁻¹": 36, "zero-point_change_eV": -0.01, "prefactor_THz": {"100 °C": 7.0, "250 °C": 7.5, "400 °C": 7.7}}], "rates": {"100 °C": {"prefactor_THz": 1500.0, "log10_of_the_rate_per_second": {"r²SCAN": -2.7, "HSE06": -2.8, "DD-PBE0": -2.9, "HISS": -3.8, "HSE06, relaxed": -2.7}, "range_in_decades": 1.1, "H's_rate_over_D's": 2.1}, "250 °C": {"prefactor_THz": 500.0, "log10_of_the_rate_per_second": {"r²SCAN": 1.7, "HSE06": 1.7, "DD-PBE0": 1.6, "HISS": 1.1, "HSE06, relaxed": 1.8}, "range_in_decades": 0.7, "H's_rate_over_D's": 1.6}, "400 °C": {"prefactor_THz": 280.0, "log10_of_the_rate_per_second": {"r²SCAN": 4.2, "HSE06": 4.2, "DD-PBE0": 4.1, "HISS": 3.8, "HSE06, relaxed": 4.3}, "range_in_decades": 0.4, "H's_rate_over_D's": 1.4}}, "notes": ["Its rates, and H's over D's (in r²SCAN), count the other saddles given too, while the barrier and the prefactor beside them are those of r²SCAN's highest alone. A height over it is from single points at both saddles, as the search left them, with spin tested only at a narrow gap. Relaxed HSE06 takes HSE06's."]}, {"hop": "the proton moves to another O", "saddles_on_the_way": 1, "H_moves_Å": [2.19], "film's_change": {"furthest_move": "Ga by 0.41 Å", "bonds_broken": "1 Ga–O"}, "saddle": {"its_unstable_mode_moves_most": "H", "hydrogen": [{"nearest_O_Å": 1.169, "next_O_Å": 1.35, "between_those_O_Å": 2.46, "nearest_O's_metals": "Ga at 1.93 Å (4 O), Ga at 1.93 Å (4 O), In at 2.49 Å (6 O)", "Bader_charge_e": 0.62}], "atoms_within_3.5_Å_of_the_moving_H_xyz": "H 0.00 0.00 0.00; O 1.17 -0.08 0.02; O -1.18 0.66 0.09; In 0.16 1.95 1.05; O -0.24 -0.64 -2.30; Ga 1.49 -0.43 -1.85; O -1.20 -1.73 1.66; Ga -2.50 -0.50 0.93; Ga 2.87 -0.56 0.78; O 0.06 0.80 2.99; Ga -0.25 -1.03 3.05; In -1.42 -2.25 -1.91; In -1.78 2.30 -1.70; O -2.93 -1.57 -0.62; O -0.50 3.38 -0.47; O 2.12 2.56 1.04; O 2.09 1.15 -2.54", "imaginary_wavenumber_cm⁻¹": 1022}, "end": {"hydrogen_is": "a hydroxyl", "hydrogen": [{"nearest_O_Å": 0.985, "next_O_Å": 2.02, "between_those_O_Å": 2.97, "nearest_O's_metals": "Ga at 1.95 Å (4 O), Ga at 2.00 Å (4 O), In at 2.48 Å (6 O)", "Bader_charge_e": 0.62}]}, "end_over_the_start_eV": {"r²SCAN": 0.72, "HSE06": 0.74, "DD-PBE0": 0.75, "HISS": 0.76, "HSE06, relaxed": 0.74}, "barrier_eV": {"r²SCAN": 1.32, "HSE06": 1.33, "DD-PBE0": 1.34, "HISS": 1.37, "HSE06, relaxed": 1.32}, "barrier's_range_across_methods": {"eV": 0.06, "percent_of_their_mean": 4}, "zero-point_change_eV": -0.12, "rates": {"100 °C": {"prefactor_THz": 1300.0, "log10_of_the_rate_per_second": {"r²SCAN": -2.7, "HSE06": -2.8, "DD-PBE0": -3.0, "HISS": -3.4, "HSE06, relaxed": -2.7}, "range_in_decades": 0.8, "H's_rate_over_D's": 4.7}, "250 °C": {"prefactor_THz": 370.0, "log10_of_the_rate_per_second": {"r²SCAN": 1.8, "HSE06": 1.8, "DD-PBE0": 1.7, "HISS": 1.3, "HSE06, relaxed": 1.9}, "range_in_decades": 0.5, "H's_rate_over_D's": 2.8}, "400 °C": {"prefactor_THz": 210.0, "log10_of_the_rate_per_second": {"r²SCAN": 4.4, "HSE06": 4.4, "DD-PBE0": 4.3, "HISS": 4.0, "HSE06, relaxed": 4.5}, "range_in_decades": 0.4, "H's_rate_over_D's": 2.2}}}], "notes": ["It also shifts to and from a neighbouring place, over less than 0.2 eV and with too low a barrier back to count as a hop."]}, {"charge": "−1", "start": {"hydrogen_is": "H on metal", "hydrogen": [{"nearest_O_Å": 2.48, "its_metals": "In at 1.83 Å (5 O), In at 2.14 Å (5 O)", "Bader_charge_e": -0.46}]}, "search": "22 relaxations at neighbouring places, 12 NEBs and 23 saddles", "ionising": "It can give electrons to the conduction band, as it becomes a hydroxyl. In r²SCAN the lowest such way found has its top 0.79 eV over the start. That is only an upper bound, and has no rate, since the band lies well over its true edge at this k-point.", "hops": [{"hop": "H moves among the metals", "saddles_on_the_way": 1, "H_moves_Å": [2.53], "film's_change": {"furthest_move": "O by 1.51 Å", "move_over_0.5_Å": "1 O and 1 Zn", "bonds_broken": "1 Ga–O and 3 Zn–O", "bonds_made": "1 Zn–O"}, "saddle": {"its_unstable_mode_moves_most": "H", "hydrogen": [{"nearest_O_Å": 2.351, "its_metals": "Zn at 1.66 Å (3 O), In at 2.04 Å (5 O)", "Bader_charge_e": -0.46}], "atoms_within_3.5_Å_of_the_moving_H_xyz": "H 0.00 0.00 0.00; Zn 0.82 -0.47 1.36; In 0.69 -1.22 -1.48; O 0.94 1.52 1.52; O -1.21 -0.41 -1.99; Ga -2.23 0.41 -0.74; O -2.31 -0.32 0.86; O 2.14 -1.38 0.00; In 0.16 2.59 -0.16; O -0.31 -2.81 -0.34; Zn -1.69 -2.19 0.99; O -1.79 2.16 -0.93; O 2.21 0.11 -2.35", "imaginary_wavenumber_cm⁻¹": 92}, "end": {"hydrogen_is": "H on metal", "hydrogen": [{"nearest_O_Å": 2.324, "its_metals": "Zn at 1.59 Å (3 O), Zn at 1.75 Å (4 O)", "Bader_charge_e": -0.44}]}, "end_over_the_start_eV": {"r²SCAN": -0.24, "HSE06": -0.24, "DD-PBE0": -0.26, "HISS": -0.4, "HSE06, relaxed": -0.25}, "barrier_eV": {"r²SCAN": 0.54, "HSE06": 0.57, "DD-PBE0": 0.57, "HISS": 0.54, "HSE06, relaxed": 0.56}, "barrier's_range_across_methods": {"eV": 0.03, "percent_of_their_mean": 5}, "zero-point_change_eV": 0.01, "rates": {"100 °C": {"prefactor_THz": 5.3, "log10_of_the_rate_per_second": {"r²SCAN": 5.4, "HSE06": 5.1, "DD-PBE0": 5.1, "HISS": 5.5, "HSE06, relaxed": 5.1}, "range_in_decades": 0.4, "H's_rate_over_D's": 1.0}, "250 °C": {"prefactor_THz": 6.1, "log10_of_the_rate_per_second": {"r²SCAN": 7.6, "HSE06": 7.3, "DD-PBE0": 7.3, "HISS": 7.6, "HSE06, relaxed": 7.4}, "range_in_decades": 0.3, "H's_rate_over_D's": 1.0}, "400 °C": {"prefactor_THz": 6.5, "log10_of_the_rate_per_second": {"r²SCAN": 8.8, "HSE06": 8.6, "DD-PBE0": 8.6, "HISS": 8.8, "HSE06, relaxed": 8.6}, "range_in_decades": 0.2, "H's_rate_over_D's": 1.0}}}]}], "note_on_the_runs": "A run of rough relaxations has up to four, with the time of all and the steps of the longest.", "run_times": ["rough r²SCAN relaxations of a search, in our DFT code, 16 runs (169 atoms): 134 to 583 s each on 8 vCPUs (AMD EPYC).", "rough r²SCAN bands, with their saddles and descents, in our DFT code, 66 runs (169 atoms): 158 to 2,479 s each on 8 vCPUs (AMD EPYC, Intel Xeon).", "r²SCAN saddle search and single point, in our DFT code, 5 runs (169 atoms): 324 to 572 s each on 8 vCPUs (AMD EPYC).", "single points in HSE06, DD-PBE0, HISS, with the search for lower states, in our DFT code, 8 runs (169 atoms): 39 to 60 s each on one H200.", "HSE06 saddle search and single point, in our DFT code, 4 runs (169 atoms): 27 to 36 s each on one H200.", "r²SCAN relaxation and single point, in our DFT code, 4 runs (169 atoms): 250 to 269 s each on 8 vCPUs (AMD EPYC).", "HSE06 relaxation and single point, in our DFT code, 4 runs (169 atoms): 23 to 29 s each on one H200.", "the whole cell's rough r²SCAN force constants, by finite differences, in our DFT code, 6 runs (169 atoms): 169 to 212 s each on one H200.", "the whole cell's rough r²SCAN force constants, by finite differences, in our DFT code, 2 runs (169 atoms): 172 to 197 s each on one H100.", "single points in r²SCAN, HSE06, DD-PBE0, HISS, with the search for lower states, in our DFT code, 3 runs (169 atoms): 41 to 48 s each on one H100."]}